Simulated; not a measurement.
{"property": "migration barrier of a dopant or an impurity", "host": "ZnSe", "host_structure": "zinc-blende", "guest": "B", "defect": "interstitial B", "charge": 3, "unpaired_electrons": 0, "choice_of_charge": "A rough first look in r²SCAN tried the charges +3, +1 and −1. This one was taken as the lowest of those over part of the gap. It needn't be the stable one at a given Fermi level.", "definition": "The highest point of the lowest path that was found on which the guest can travel without end in at least one direction, counted from the defect's lowest form (a form is a relaxed local minimum), at a fixed charge and spin. As for diffusion in equilibrium, the path needn't pass through that form, though a guest that starts there has to get out of it first. The guest may take a host atom's site while that atom stays beside it (within 3.3 Å for the lowest form, unless the path has a lower one, and about 4.7 Å on the way, or 0.3 Å more in the larger cell). It leaves out the energy to form the defect, and any trapping at others.", "method": "Plane-wave PAW DFT in our DFT code, on the host's r²SCAN lattice, with the supercell fixed and all atoms free. Forms were relaxed from many starts and joined by climbing-image elastic bands, in r²SCAN at 420 eV, in 64 sites with 2×2×2 k-points. The search then went on from its low forms and hops in 128 sites with one mean-value k-point. In all it took 128 relaxations and 76 bands in r²SCAN. r²SCAN's barrier is from single points on the deciding structures, at 520 eV with 2×2×2 k-points. HSE06's adds to each of those the change from r²SCAN to HSE06 in the 64-site cell, where both relaxed the forms and the bands. HSE06 had no search of its own. The barrier has no spin polarisation. Single points at 420 eV, with the searches' k-points, then tested the lowest form and the highest saddle against r²SCAN's triplet and, if that lay under 2.5 eV above, against a start with opposite spins. Warnings about magnetism can come from those. A charged cell has a uniform background, and no correction, which would nearly cancel in a barrier. There is no zero-point, thermal, spin–orbit or added dispersion term.", "known_errors": "Against measured barriers of interstitials, r²SCAN missed 13 in covalent semiconductors, mostly silicon, by 0.11 eV on average (at worst 0.75 too low); 5 of H, Li and He in TiO₂, SnO₂ and In₂O₃ by 0.42 eV on average (at worst 1.15 too low); and 10 loosely measured ones, most in nitrides, by 0.43 eV on average (at worst 1.15 too low). HSE06 did about as well. None was of a halogen or in HfO₂, ZrO₂ or Al₂O₃, and a measured barrier can include trapping or be along a harder direction. The search can miss a lower form or path. A second one, with other random starts and twice the effort, moved 3 of 97 barriers by over 0.1 eV. VASP, on the same structures, came within 0.02 eV of 18 r²SCAN barriers of closed-shell defects in hosts with a gap, on average, and 0.11 at worst.", "migration_barrier_eV": {"r2SCAN": 1.06, "HSE06": 1.23}, "r2SCAN_barrier_is_for_travel": "in all three dimensions", "directions": {"about": "These are r²SCAN's as relaxed, and those by extent count from form A. Directions and planes are in the conventional cell, and stand for their equivalents, which together may span more dimensions than one path does. All but the lowest had a lighter search, and so are upper bounds.", "r2SCAN_barriers_by_extent_of_travel_eV": {"in all three dimensions": 1.04}}, "path": {"about": "Structures and energies here are r²SCAN's as relaxed, before the final single points, and energies count from form A. A letter stands for all of a form's copies by symmetry, and a hop may be taken either way. Up to five of the lowest forms are listed, with those on the path. Other atoms than those named may lie well off their sites.", "forms": {"A": {"r2SCAN_energy_eV": 0.0, "is": "B between the sites. Nearest to the guest are 3 Se at 1.98 Å."}, "B": {"r2SCAN_energy_eV": 0.07, "is": "B on a site of Zn, with a displaced Zn atom 3.0 Å from it. Nearest to the guest are 4 Se at 2.11 to 2.17 Å."}, "C": {"r2SCAN_energy_eV": 0.14, "is": "B between the sites. Nearest to the guest are 4 Se at 2.11 Å."}, "D": {"r2SCAN_energy_eV": 0.72, "is": "B between the sites. Nearest to the guest are 2 Se at 1.82 Å."}}, "hops": [{"hop": 1, "between": ["B", "A"], "largest_moves": "Zn by 2.6 Å and B by 2.4 Å", "r2SCAN_energies_along_it_eV": [0.08, 0.28, 0.39, 0.96, 1.04, 0.98, 0.74, 0.73, 0.57, 0.0], "is_the_highest": true}, {"hop": 2, "between": ["B", "B"], "largest_moves": "Zn by 4.2 Å", "r2SCAN_energies_along_it_eV": [0.08, 0.25, 0.4, 0.52, 0.64, 0.72, 0.64, 0.52, 0.4, 0.25, 0.08]}], "a_sequence_of_hops_that_repeats": [1, 2, 1], "at_the_highest_saddle": "Nearest to the guest are 2 Se at 1.83 Å."}, "r2SCAN_as_relaxed_by_sites_in_the_supercell_eV": {"64": 1.09, "128": 1.04, "64, for the larger cell's form and saddle": 1.09}, "structures": {"about": "The cells are the host's r²SCAN ones. The atoms are those within 4.5 Å of the guest, in Å from it, as r²SCAN relaxed them. The saddle needn't lie beside the lowest form.", "space_group": "F-43m (216)", "conventional_cell_ang": [[5.666, 0.0, 0.0], [0.0, 5.666, 0.0], [0.0, 0.0, 5.666]], "supercell_ang": [[0.0, 11.332, 11.332], [11.332, 0.0, 11.332], [11.332, 11.332, 0.0]], "lowest_form": ["B 0.00 0.00 0.00", "Se -0.86 -1.56 -0.86", "Se -0.86 0.86 1.56", "Se 1.56 0.86 -0.86", "Zn 0.37 2.79 0.38", "Zn 0.38 -0.38 -2.79", "Zn -2.80 -0.38 0.38", "Se 1.89 -1.90 1.89", "Zn 3.32 -0.51 0.51", "Zn 0.50 -0.51 3.32", "Zn 0.50 -3.32 0.51", "Se -1.09 3.94 -1.09", "Se -1.09 1.09 -3.94", "Se -3.94 1.09 -1.09", "Zn -2.49 2.48 -2.49"], "highest_saddle": ["B 0.00 0.00 0.00", "Se -1.28 -0.17 1.29", "Se 1.29 -0.18 -1.28", "Zn -0.15 -1.73 -2.92", "Zn 2.93 -1.72 0.16", "Zn -2.93 -1.72 -0.14", "Zn 0.14 -1.72 2.94", "Zn 0.05 3.44 -0.02", "Se -1.56 2.75 -1.55", "Se 1.58 2.77 1.59", "Se -1.43 -3.10 -1.42", "Se 1.43 -3.09 1.44", "Zn -2.96 1.12 -2.94", "Zn 2.95 1.12 2.96"]}, "warnings_in_any_run_including_those_set_aside": {"cutoff_below_recommended": "The cutoff of 420 eV is below the recommended 500 eV.", "neb_end_point": "The last end point is roughly 0.007 eV above its minimum, with a residual force of 0.0423 eV/Å, so the barrier from this end point is underestimated.", "lost_moment": "An atom or the cell lost its initial magnetic moment."}, "run_times": ["a first look at one charge, with several r²SCAN relaxations side by side, in our DFT code (65 atoms): 1,078 s on 16 vCPUs (AMD EPYC).", "a stretch of the search, which is many r²SCAN relaxations and elastic bands, in our DFT code, 9 runs (65 to 129 atoms): 1,035 to 6,808 s each on 16 vCPUs (AMD EPYC).", "r²SCAN single point, in our DFT code, 2 runs (65 atoms): 67 to 92 s each on 16 vCPUs (AMD EPYC).", "r²SCAN single point, at the higher cutoff and on the finer mesh, in our DFT code, 4 runs (129 atoms): 202 to 247 s each on 16 vCPUs (AMD EPYC).", "relaxations in r²SCAN and then in HSE06, in our DFT code, 3 runs (65 atoms): 328 to 342 s each on 16 vCPUs (AMD EPYC).", "elastic bands in r²SCAN and then in HSE06, with their ends' relaxations, in our DFT code (65 atoms): 2,030 s on 16 vCPUs (AMD EPYC).", "HSE06 single point, in our DFT code (65 atoms): 324 s on 16 vCPUs (AMD EPYC).", "r²SCAN single points that test a closed shell against spin-polarised states, in our DFT code (129 atoms): 516 s on 16 vCPUs (AMD EPYC).", "r²SCAN and HSE06 single points that test a closed shell against spin-polarised states, in our DFT code, 2 runs (65 atoms): 1,074 to 2,228 s each on 16 vCPUs (AMD EPYC)."]}